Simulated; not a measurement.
{"title": "A matched pair for the selective deposition of HfO₂: HfCp(OMe)₃, with no inhibitor, on TiSi₂(001) and on SiO₂", "precursor": "HfCp(OMe)₃ [(cyclopentadienyl)trimethoxohafnium]", "series": ["Selective deposition: HfCp(OMe)₃ [(cyclopentadienyl)trimethoxohafnium], with no inhibitor, on two surfaces. The first is each member in turn, and the second is amorphous SiO₂ with 4.1 OH per nm²", "Selective deposition: each precursor, with no inhibitor, on two surfaces. The first is bare C54-TiSi₂(001), and the second is amorphous SiO₂ with 4.1 OH per nm²"], "method": "Plane-wave PAW DFT, on periodic slabs. Learned potentials quenched any glass and proposed the poses and paths, and r²SCAN+rVV10 refined the lowest, so it gives the structures, bond lengths and charges. The other functionals' energies are single points on those structures, with hybrids only where the slab has a gap. A lower pose or path may exist, and only a few sorts of first reaction were searched.", "known_errors": "Such calculations failed our test of whether they predict a measured selectivity. A kinetic rule, which we fixed beforehand, turned their energies into a call of growth on one surface, on the other, or with no selectivity. It was right for 22 of 50 published cases (44%), where always saying “no selectivity” is right for 25. Of the 25 selective cases it got 6 and had 3 backwards, and it called 9 of the other 25 selective. Where all the functionals agreed it was right for 19 of 38. On 24 further cases it got 11, as does that same guess. This tests the slabs, the energies and that rule together, and says nothing of any one energy's accuracy. The simpler comparisons of rates that are given here weren't tested themselves, and neither they nor the methods' agreement should be read as a forecast of whether or where a film grows. Each surface is one small, ideal patch, which is taken to stay as it is. A rate is that of the most reactive site that was found, however scarce, so a face with few such sites can seem as reactive as one with many. Steps, grain boundaries, dirt, later reactions, the precursor's decomposition in the gas and the growth of nuclei are left out, so a ratio of first steps' rates isn't a film's selectivity. This method's transition states missed our check against measurements: r²SCAN+rVV10 put 18 of 19, mostly of small molecules on silicon and metals, lower against the gas than experiments do, and was off by 0.38 eV on average (76% of their mean size, or 3.7 decades in a rate at 250 °C), and rev-vdW-DF2 by 0.30 eV (59%). A second check judged r²SCAN+rVV10's mean errors by pass marks that we fixed beforehand. Its measurements are mostly of small molecules, and its desorptions mostly of weakly bound ones, near 200 K. The 55 free-energy barriers to desorption from metals were 22% off, mostly too high, which passes, but is no better than guessing one value for all (rev-vdW-DF2 was 30% off, mostly too low, and misses). Without Au and Ag r²SCAN+rVV10's error is 32%, which would miss. The 31 on bare oxides and graphite were 18% off, which passes (rev-vdW-DF2 was 29% off, and misses). The 20 prefactors of desorption were 1.5 decades off, mostly too high, which only just passes, but is no better than guessing one value for all. The 16 free-energy barriers to a first reaction on metals were 26% off, mostly too low, which misses (rev-vdW-DF2 was 26% off, mostly too low, and misses). The 14 free-energy barriers to a layer's decomposition on metals were 51% off, mostly too high, which misses, and is no better than guessing one value for all (rev-vdW-DF2 was 50% off, and misses). The worst was four times too high, in a perfect layer that left its fragments no free site, and 3 more layers gave no value. The 10 chances that a precursor reacts at a collision were 4.2 decades off, too high in 8, which misses, and is no better than guessing one value for all (rev-vdW-DF2 was 4.0 decades off, too high in 8, and misses). About half of those references are our estimates from the dose that saturates a face, whereas the calculation is for its best site. The 12 chances that H₂ or CH₄ reacts at a collision with a metal were 1.6 decades off, too high in 12, which passes (rev-vdW-DF2 was 1.0 decades off, too high in 10, and passes). The 43 full layers' densities were 27% off, which misses. On metals the outcome was right for 42 of 43 molecules that react on heating, and 18 of 27 that leave whole, which misses. Another 5 of its slowest cases hadn't ended. No rate was checked for a precursor of Mo, Ru or Hf, on a native oxide, or for any precursor on a layer. The TiSi₂(001) slab isn't in its lowest form. The values here count from the slab as it was prepared, unless they say otherwise. We didn't test whether a state has taken a lower form. The SiO₂ slab isn't in its lowest form. The values here count from the slab as it was prepared, unless they say otherwise.", "definitions": "Energies are electronic ones, in eV, with no zero-point term. A binding energy, a top and a reaction energy count from the surface and the molecule apart, and are negative where they lie lower. A reaction's top is its highest saddle, or what stands in for one, and its products may lie higher still. Its barrier is that top above the whole molecule's bound state, as it's given. No barrier was searched between that state and the gas or a path's start, so the desorption barrier is taken as the binding's size. A reaction's values are those of the site where its path was followed, and its product may lie lower at another. A table of the fastest reaction's rates takes each method's own fastest at each temperature. A star marks what is bound to the surface, and ·H a molecule or ligand that has taken up a hydrogen.", "rates": {"about": "Rates are by transition-state theory, from each named method's energies on r²SCAN+rVV10's structures, with a value for each temperature. The spread is the range of the methods' logarithms. rev-vdW-DF2 and optB88-vdW are close kin, so their agreement shows little. Gases are ideal, with their translation, rigid rotation, symmetry number and spin. Calculated vibrations are r²SCAN+rVV10's harmonic ones, of the whole molecule and of the surface's light atoms that it engages. A small imaginary one counts as real, and any under 50 cm⁻¹ is raised to that. Estimated vibrations come from a rule of ours, which turns a gas's rigid motions into soft vibrations and is fitted to calculated ones, so their prefactors are only typical ones. On 919 calculated states, most of them outside that fit, it misses the free energy's thermal part by 12% on average (about 13-fold in a rate at 280 °C), and by far more with bulky ligands, so it's shifted to match a like calculated state where there is one. Every site is taken to cover 0.2 nm², to match the calculated one, to ignore its neighbours and to trap each molecule that strikes it while it's empty. Desorption follows from that by detailed balance. “At once” marks a constant over kT/h, about 10¹³ s⁻¹, where this theory fails and no spread is given. A reaction's rate is how fast an unreacted site is converted for good, if that were its only reaction. A product can fall back until its by-product leaves, or until a further step uses it up, which is assumed to take a second. Only the time that a site spends unreacted is counted, so a rate can exceed that step's. An H atom that splits off an arriving molecule on a metal is assumed not to return. The rate includes the wait for a molecule, so it can't exceed the collisions, and methods that all reach that limit may still differ on the barrier. Tunnelling, other conformers and a weakly bound molecule's free gliding are left out, so the spread isn't the whole error. These are single steps on an ideal face, and not rates of growth.", "celsius": [150, 250, 350], "pressures_Pa": {"precursor": 10}}, "surfaces": {"TiSi₂(001)": {"is": "bare C54-TiSi₂(001)", "note": "This four-layer slab takes a slight (2×1) distortion, which is calculated and not a measured one.", "work_function_eV": {"r²SCAN+rVV10": 3.84}}, "SiO₂": {"is": "amorphous SiO₂ with 4.1 OH per nm²", "note": "This is one patch of 1.5 nm² of one glass, whose sites differ from each other and from other patches'. It has strained small rings, and hollows about 5 Å deep.", "slab's_band_edges_from_the_vacuum_eV": {"r²SCAN+rVV10": {"highest_filled": -8.15, "lowest_empty": -1.93}, "HSE06-D3(BJ)": {"highest_filled": -9.09, "lowest_empty": -1.75}}}}, "precursor_on_the_clean_surfaces": {"TiSi₂(001)": {"cell": "1.57 nm², 96 atoms before the gas, 3×3 k-points and 540 eV", "whole_molecule": {"held_by": "2 bonds between its O and the face's Ti and 2 bonds between its Hf and the face's Si", "shortest_distances_Å": {"its O to the face's Ti": 1.96, "its Hf to the face's Si": 2.79}, "its_most_stretched_bond": "Hf–O, by 14%", "bader_charge_of_the_bound_molecule_e": -0.32, "binding_energy_eV": {"r²SCAN+rVV10": -3.54, "rev-vdW-DF2": -3.27, "optB88-vdW": -3.4, "spread": "0.27 eV (8%)"}, "vibrations": "calculated", "desorption": {"log10_prefactor_per_second_at_250_C": 22.5, "log10_rate_constant_per_second": {"r²SCAN+rVV10": [-18.8, -10.9, -5.5], "rev-vdW-DF2": [-15.5, -8.3, -3.3], "optB88-vdW": [-17.1, -9.5, -4.4], "spread": [3.3, 2.6, 2.2]}}}, "fastest_reaction_by_r²SCAN+rVV10_at_250_C": {"equation": "HfCp(OMe)₃ → C₈H₁₃HfO₃* + H*, by C–H scission", "doubts": ["Some of these results are doubtful; see the notes after them."], "sort": "scission of one of its C–H bonds", "lengths_at_its_top_Å": {"C–H, parting": 1.55}, "bader_charge_of_the_gas's_atoms_at_its_end_e": -1.48, "barrier_eV": {"r²SCAN+rVV10": 0.97, "rev-vdW-DF2": 0.91, "optB88-vdW": 0.95, "spread": "0.06 eV (6%)"}, "top_eV": {"r²SCAN+rVV10": -2.57, "rev-vdW-DF2": -2.36, "optB88-vdW": -2.45, "spread": "0.21 eV (8%)"}, "reaction_energy_eV": {"r²SCAN+rVV10": -3.28, "rev-vdW-DF2": -3.02, "optB88-vdW": -3.16, "spread": "0.26 eV (8%)"}, "vibrations": "calculated", "log10_prefactor_per_second_at_250_C": 13.2, "notes_on_the_results": {"doubts": ["By r²SCAN+rVV10 at 250 °C its H could return within a second, so its rate holds only if that H is carried off.", "Its reaction energy is that of a lower form of the product, to which no way was calculated."]}}, "log10_rate_of_the_fastest_reaction_per_site_per_second": {"r²SCAN+rVV10": [3.1, 4.1, 4.1], "rev-vdW-DF2": [3.7, 4.1, 4.1], "optB88-vdW": [3.3, 4.1, 4.1], "spread": [0.6, 0.0, 0.0]}, "other_reactions": [{"equation": "HfCp(OMe)₃ → Hf(C₅H₅)(OMe)₂* + OMe*", "r²SCAN+rVV10": {"top_eV": -3.06, "reaction_energy_eV": -3.44}, "notes_on_the_results": {"doubts": ["At 250 °C its product mostly falls back."]}}, {"equation": "HfCp(OMe)₃ → Hf(OMe)₃* + C₅H₅*", "doubts": ["Some of these results are doubtful; see the notes after them."], "r²SCAN+rVV10": {"top_eV": -2.85, "reaction_energy_eV": -3.21}, "notes_on_the_results": {"doubts": ["At 250 °C its product mostly falls back.", "One of its bonds parts where no saddle was located, so its saddle is that of another stage.", "Its saddle is very loose, or another motion's."]}}]}, "SiO₂": {"cell": "1.45 nm², 101 atoms before the gas, 1×1 k-points and 540 eV", "whole_molecule": {"held_by": "2 hydrogen bonds between its O and the face's H", "shortest_distances_Å": {"its O to the face's H": 1.59}, "its_most_stretched_bond": "Hf–O, by 3%", "bader_charge_of_the_bound_molecule_e": 0.09, "binding_energy_eV": {"r²SCAN+rVV10": -1.45, "rev-vdW-DF2": -1.36, "optB88-vdW": -1.67, "HSE06-D3(BJ)": -1.58, "ωB97M-V": -1.44, "spread": "0.31 eV (21%)"}, "vibrations": "calculated", "desorption": {"log10_prefactor_per_second_at_250_C": 22.1, "log10_rate_constant_per_second": {"r²SCAN+rVV10": [6.0, 9.1, 11.1], "rev-vdW-DF2": [7.1, 10.0, 11.9], "optB88-vdW": [3.4, 7.0, 9.4], "HSE06-D3(BJ)": [4.4, 7.8, 10.1], "ωB97M-V": [6.1, 9.2, 11.2], "spread": [3.7, 3.0, 2.5]}}}, "fastest_reaction_by_r²SCAN+rVV10_at_250_C": {"equation": "O–H* + HfCp(OMe)₃ → O–Hf(C₅H₅)(OMe)₂* + MeOH", "sort": "exchange of its OMe with the face's O–H", "lengths_at_its_top_Å": {"O–H, parting": 1.1, "H–O, forming": 1.33, "Hf–O, forming": 2.29}, "barrier_eV": {"r²SCAN+rVV10": 0.31, "rev-vdW-DF2": 0.36, "optB88-vdW": 0.4, "HSE06-D3(BJ)": 0.41, "ωB97M-V": 0.37, "spread": "0.10 eV (32%)"}, "top_eV": {"r²SCAN+rVV10": -1.14, "rev-vdW-DF2": -1.0, "optB88-vdW": -1.27, "HSE06-D3(BJ)": -1.17, "ωB97M-V": -1.08, "spread": "0.27 eV (24%)"}, "reaction_energy_with_the_by_product_in_the_gas_eV": {"r²SCAN+rVV10": -1.13, "rev-vdW-DF2": -1.07, "optB88-vdW": -1.27, "HSE06-D3(BJ)": -1.31, "ωB97M-V": -1.18, "spread": "0.24 eV (21%)"}, "desorption_barrier_of_the_by_product_eV": {"r²SCAN+rVV10": 0.64, "rev-vdW-DF2": 0.51, "optB88-vdW": 0.62, "HSE06-D3(BJ)": 0.51, "ωB97M-V": 0.64, "spread": "0.13 eV (20%)"}, "vibrations": "calculated", "log10_prefactor_per_second_at_250_C": 12.6}, "log10_rate_of_the_fastest_reaction_per_site_per_second": {"r²SCAN+rVV10": [4.1, 4.1, 3.5], "rev-vdW-DF2": [4.1, 3.8, 2.5], "optB88-vdW": [4.1, 4.1, 4.0], "HSE06-D3(BJ)": [4.1, 4.1, 3.7], "ωB97M-V": [4.1, 4.0, 3.1], "spread": [0.0, 0.3, 1.5]}, "other_reactions": [{"equation": "O–H* + HfCp(OMe)₃ → O–Hf(OMe)₃* + CpH", "r²SCAN+rVV10": {"top_eV": -0.41, "reaction_energy_with_the_by_product_in_the_gas_eV": -0.88}}]}}, "comparison": {"about": "These are calculated steps on ideal slabs, and no forecast of whether or where a film grows, even where the methods agree. A rule that we built on such steps called 22 of 50 published cases of selective deposition rightly (44%), where always saying “no selectivity” gets 25. What follows comes from the same states as the rates above. The precursor's uptake is how often an empty site gains it for at least a second. Where the bound molecule stays that long, every collision is assumed to count, less any that a calculated saddle before that state turns back. Otherwise it's the collisions times the chance of its likeliest reaction that leaves its central atom there. It has a range where a product can fall back or carry that atom off, or where the whole molecule, if it ignored its neighbours, would fill most sites but leaves within a second, as the further step that uses that state up takes a second or no time. Where r²SCAN+rVV10 has a by-product leave within that second, its calculated exit is the further step, and gives no range.", "log10_of_the_precursor's_uptake_on_TiSi₂(001)_over_that_on_SiO₂": {"r²SCAN+rVV10": [0.0, 0.0, 0.6], "rev-vdW-DF2": [0.0, 0.3, 1.6], "optB88-vdW": [0.0, 0.0, 0.1], "spread": [0.0, 0.3, 1.5]}, "at_250_C": "By r²SCAN+rVV10, on TiSi₂(001) the precursor binds by 3.5 eV and stays, and is assumed to be taken up at every collision, which is an upper limit, as any barrier on its way in is left out. On SiO₂ the precursor is taken up by reacting (O–H* + HfCp(OMe)₃ → O–Hf(C₅H₅)(OMe)₂* + MeOH), at about 10^4 s⁻¹. Its calculated uptake is within tenfold on the two by all 3 methods. It's over 1 s⁻¹ on both by all 3 methods."}, "run_times": {"about": "Measured hours of all the calculations that this pair draws on, most of which other records share. A card is a GPU.", "programs": ["dft", "dft", "PET-MAD-S 1.6.0", "dft-python", "simple-dftd3 1.7"], "r²SCAN+rVV10": {"core_hours": 1786.68, "card_hours": 0.21}, "rev-vdW-DF2": {"core_hours": 101.71}, "optB88-vdW": {"core_hours": 96.7}, "HSE06-D3(BJ)": {"core_hours": 0.19, "card_hours": 0.06}, "ωB97M-V": {"core_hours": 0.8, "card_hours": 0.14}, "searches, and other runs": {"core_hours": 237.82, "card_hours": 0.09}}}